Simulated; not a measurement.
{"formula": "Ca4SiP4", "space_group": "P4_2/nmc", "property": "orbital make-up of the electronic states", "method": {"name": "r²SCAN, with Löwdin's projections of the states", "program": "our DFT code", "known_error": "In our tests on 61 crystals, our DFT code and VASP agreed within 0.05 eV on a centre and 1 point on a share nine times in ten, but another choice of orbitals often changes a share by 10 to 60% of itself, and typically moves a centre by 0.1 eV, or by 0.3 for an early metal's d and 0.7 for a metal's p."}, "notes": ["Our DFT code projects the states on free atoms' orbitals, made orthogonal by Löwdin's method, and our own script averages over energy, so counts and shares are approximate.", "A shell's centre is the mean energy of the middle 80% of its filled states, over all its element's atoms, and its marks are the means around their 10% and 90% points. Its count includes its share of the bonds, so a formally empty shell has one too.", "Energies are from the valence-band top, and states are counted down to −17 eV. A shell may have gaps between its marks, so its centre is a mean and needn't be a level. Weight in a distant band can pull a mark far out, and the centre too.", "The shares of the highest filled and the lowest empty state are means over any states that are degenerate with them. Those within 0.3 eV can differ, since a flatter band nearby can outweigh that state.", "The rest of the states lies in shells that aren't named, such as most elements' outer s, or in no orbital, as between the atoms. Most metals' empty p shells aren't projected on, so their neighbours' counts and shares take in part of that weight.", "The empty d shell of Ca is projected on for the shares, and not for the counts.", "The d shell of Ca is wide enough to take in part of the neighbours' states, so its weight in the filled states can be too high."], "caution": "The crystal's structure or ground state is in some doubt; see the notes after the results.", "structure": {"origin_choice": 2, "cell": {"a": 8.256, "c": 6.116}, "sites": [["Ca", "8g", 0.25, 0.0196, 0.5696], ["Si", "2a", 0.75, 0.25, 0.75], ["P", "8g", 0.25, 0.5224, 0.0435]], "relaxed_in": "r²SCAN", "starting_structure": "a calculated one from the Alexandria database"}, "values": {"filled_shells": {"Si 3p": {"electrons_per_atom": 2.6, "centre_eV": null, "lower_mark_eV": null, "upper_mark_eV": -3.0}, "P 3p": {"electrons_per_atom": 4.6, "centre_eV": -1.72, "lower_mark_eV": -4.1, "upper_mark_eV": -0.4}}, "shares_within_0.3_eV_of_the_valence_band_top_percent": {"P 3p": 83, "Ca 3d": 14, "the rest": 3}, "shares_within_0.3_eV_of_the_conduction_band_bottom_percent": {"Ca 3d": 63, "P 3p": 15, "Si 3p": 3, "the rest": 20}, "shares_of_the_highest_filled_state_percent": {"P 3p": 86, "Ca 3d": 9, "the rest": 5}, "shares_of_the_lowest_empty_state_percent": {"Ca 3d": 64, "P 3p": 17, "the rest": 20}}, "ground_state": {"method": "r²SCAN", "program": "our DFT code", "energy_above_hull_meV_per_atom": 29, "magnetic_order": "none"}, "notes_on_the_results": {"notes": ["Part of Si 3p lies far down, among the s bands, which pull its lower mark down to −9.6 eV, and can pull its centre too, which comes out at −5.68 eV, so neither is given as a value.", "The remaining notes are on the crystal's structure and ground state.", "The crystal lies 29 meV per atom above another structure of this formula, one from the Materials Project in space group P-43n.", "At its size, the gap in r²SCAN is typically 20 to 40% too narrow, by our tests, and can be under half the real one."]}, "run_times": {"this_property": ["Our DFT code, r²SCAN single point with density of states, 2 runs (18 atoms, 80 k-points, 441-point k-mesh for the density of states): 23 s each on 16 vCPUs (AMD EPYC).", "Of these, the runs added for the analysis of the shells (methods run: r²SCAN) used 6.1 vCPU-minutes.", "Of these, the runs added for the analysis of the band edges (methods run: r²SCAN) used 6.1 vCPU-minutes.", "A calculation may also rest on runs that weren't added for it."]}}